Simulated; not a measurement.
{"formula": "Ag3ZrI2Cl6", "space_group": "C2/m", "property": "relaxed structure and formation energy", "method": {"name": "r²SCAN+rVV10", "program": "dft"}, "notes": ["A learned potential took the relaxation's first steps, and DFT finished it. No distortion of lower symmetry was looked for, except any that an order of spins or orbitals brings, so the crystal may be unstable against one.", "The values with spin–orbit coupling rest on a further run, with no atom moved. All the others leave it out.", "The hull is built from a list of measured and predicted phases of these elements, in the same method. Most of those were relaxed by a learned potential and then loosely by DFT, which in a few left the potential's cell as it was.", "In our tests the cohesive energies of 22 transition metals missed by 0.4 eV per atom on average, and a compound carries its elements' errors in proportion.", "The states at the Fermi level are averaged over about 0.1 eV.", "A label such as Ag1 counts that element's sites, in the structure's order.", "Our list of phases has no other structure of this formula, so none was compared."], "caution": "Some of these results are doubtful; see the notes after them.", "structure": {"cell": {"a": 14.106, "b": 7.559, "c": 6.012, "beta": 91.54}, "sites": [["Ag", "2a", 0, 0, 0], ["Ag", "4f", 0.25, 0.25, 0.5], ["Zr", "2d", 0, 0.5, 0.5], ["I", "4i", 0.1817, 0, 0.2019], ["Cl", "4i", 0.3635, 0, 0.7463], ["Cl", "8j", 0.0773, 0.2638, 0.7298]], "relaxed_in": "r²SCAN+rVV10", "before_relaxation": {"source": "a calculated one from the Alexandria database", "space_group": "C2/m", "cell": {"a": 14.332, "b": 7.845, "c": 6.255, "beta": 94.61}, "sites": [["Ag", "2a", 0, 0, 0], ["Ag", "4f", 0.25, 0.25, 0.5], ["Zr", "2d", 0, 0.5, 0.5], ["I", "4i", 0.1797, 0, 0.2143], ["Cl", "4i", 0.3615, 0, 0.722], ["Cl", "8j", 0.0759, 0.2723, 0.7324]]}}, "values": {"formation_energy_eV_per_atom": -1.134, "energy_above_hull_meV_per_atom": 40, "cohesive_energy_eV_per_atom": 3.32, "band_gap_eV": 0.0, "states_at_fermi_level_per_eV_per_atom": 0.63, "unenhanced_sommerfeld_coefficient_mJ_per_K2_per_mol_of_atoms": 1.48, "density_g_per_cm3": 4.57, "volume_Å3_per_atom": 26.7, "magnetic_order": "none", "formation_energy_with_spin_orbit_eV_per_atom": -1.133, "band_gap_with_spin_orbit_eV": 0.0, "states_at_fermi_level_with_spin_orbit_per_eV_per_atom": 0.62, "dimensions_of_bonding": 3, "is_polar": false, "nearest_neighbours_Å": {"Zr–Cl": 2.46, "Ag–I": 2.76}, "neighbours": {"Ag1": "2 I at 2.81 Å and 4 Cl at 2.81 Å [AgI₂Cl₄ octahedron, angles 83 to 97°]", "Ag2": "2 I at 2.76 Å and 4 Cl (2 at 2.83 and 2 at 2.86 Å) [AgI₂Cl₄ octahedron, uneven bonds, angles 76 to 104°]", "Zr": "6 Cl (2 at 2.46 and 4 at 2.49 Å) [ZrCl₆ octahedron]", "I": "3 Ag (2 at 2.76 and 1 at 2.81 Å)", "Cl1": "1 Zr at 2.46 Å and 2 Ag at 2.86 Å", "Cl2": "1 Zr at 2.49 Å and 2 Ag at 2.81 and 2.83 Å"}, "shortest_distances_of_other_pairs_Å": {"Ag–Ag": 3.78}, "lowest_mixture_of_other_formulas": [{"formula": "Ag2ZrCl6", "space_group": "P2_1/c", "share_of_atoms": 0.75, "formation_energy_eV_per_atom": -1.506, "structure_is_from": "Alexandria"}, {"formula": "AgI", "space_group": "P6_3mc", "share_of_atoms": 0.167, "formation_energy_eV_per_atom": -0.269, "structure_is_from": "the Materials Project"}, {"formula": "I2", "share_of_atoms": 0.083}], "energy_above_that_mixture_meV_per_atom": 40}, "notes_on_the_results": {"notes": ["Through its 2 I and 4 Cl, Ag1 shares corners with 8 Ag (Ag–I/Cl–Ag 125 to 127°) and 4 Zr. Through its 2 I and 4 Cl, Ag2 shares edges with 2 Ag and 2 Zr, and corners with 4 Ag (Ag–I/Cl–Ag 125 to 127°). Through its 6 Cl, Zr shares edges with 4 Ag, and corners with 4 Ag.", "The formation energy is relative to fcc Ag, ω-Zr (lower in r²SCAN+rVV10 than its usual form), solid I₂ and Cl₂ molecules.", "No lower state came from starting with parallel or opposed spins. The first, coarse run had moments, which died in the relaxation.", "Its Fermi level lies about 0.2 eV below a gap of about 2.2 eV, with 1 hole between them for every 12 atoms.", "By the formula's charges, there are holes on its Ag or its anions, which r²SCAN+rVV10 may spread too far. So the real crystal may have moments or a gap, as most other salts with such holes do in our calculations."], "on_the_method": {"known_error": "On compounds with a large volume per atom in our tests, it missed measured formation enthalpies by 0.06 eV per atom and volumes by 1.7% on average. Its competing phases and elements may have used any of our builds. Put on one zero, their energies agreed within 0.13 meV per atom in nine of ten, but about one magnetic run in fifty ended in another state."}}, "run_times": {"relaxation_and_ground_state": ["The learned potential PET-MAD, first guess at the structure, which DFT may not use (12 atoms): 10 s on 4 vCPUs (Intel Xeon).", "r²SCAN+rVV10 single point, 3 runs (12 atoms): from 20 s (30 k-points, spin-polarised) to 25 s (96 k-points, light settings) on 4 vCPUs, summing to 69 s.", "r²SCAN+rVV10 single point, 9 runs: from 5 s (12 atoms, 90 k-points, spin-polarised, light settings) to 35 s (24 atoms, 48 k-points, spin-polarised, light settings) on 16 vCPUs, summing to 2.4 min.", "r²SCAN+rVV10 relaxation, 2 runs (12 atoms, 120 k-points, spin-polarised, 7 steps): 39 to 45 s each on 16 vCPUs (Intel Xeon).", "r²SCAN+rVV10 single point with band energies (12 atoms, 160 k-points, bands at 229 k-points): 46 s on 16 vCPUs (Intel Xeon).", "r²SCAN+rVV10 single point with density of states (12 atoms, 60 k-points, 480-point k-mesh for the density of states): 17 s on 16 vCPUs (Intel Xeon).", "r²SCAN+rVV10+SOC single point with density of states (12 atoms, 60 k-points, 480-point k-mesh for the density of states): 71 s on 16 vCPUs (Intel Xeon).", "Together these used 1.7 vCPU-hours."]}}